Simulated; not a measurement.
{"formula": "V2Rh5Pt5", "space_group": "C2/m", "property": "relaxed structure and formation energy", "method": {"name": "r²SCAN", "program": "dft", "known_error": "On alloys and other crystals with few anions or none in our tests, it missed measured formation enthalpies by 0.05 eV per atom and volumes by 1.5% on average. Its competing phases and elements may have used any of our builds. Put on one zero, their energies agreed within 0.13 meV per atom in nine of ten, but about one magnetic run in fifty ended in another state."}, "notes": ["A learned potential took the relaxation's first steps, and DFT finished it. No distortion of lower symmetry was looked for, except any that an order of spins or orbitals brings, so the crystal may be unstable against one.", "The values with spin–orbit coupling rest on a further run, with no atom moved. All the others leave it out.", "The hull is built from a list of measured and predicted phases of these elements, in the same method. Most of those were relaxed by a learned potential and then loosely by DFT, which in a few left the potential's cell as it was.", "In our tests the cohesive energies of 22 transition metals missed by 0.4 eV per atom on average, and a compound carries its elements' errors in proportion.", "The states at the Fermi level are averaged over about 0.1 eV.", "A label such as Rh1 counts that element's sites, in the structure's order.", "The formation energy is relative to bcc V, fcc Rh and fcc Pt.", "Our list of phases has no other structure of this formula, so none was compared."], "values": {"formation_energy_eV_per_atom": -0.367, "energy_above_hull_meV_per_atom": 10, "cohesive_energy_eV_per_atom": 5.78, "band_gap_eV": 0.0, "states_at_fermi_level_per_eV_per_atom": 0.88, "unenhanced_sommerfeld_coefficient_mJ_per_K2_per_mol_of_atoms": 2.07, "density_g_per_cm3": 15.55, "volume_Å3_per_atom": 14.17, "magnetic_order": "none", "formation_energy_with_spin_orbit_eV_per_atom": -0.364, "band_gap_with_spin_orbit_eV": 0.0, "states_at_fermi_level_with_spin_orbit_per_eV_per_atom": 0.88, "dimensions_of_bonding": 3, "is_polar": false, "nearest_neighbours_Å": {"V–Rh": 2.6, "Rh–Pt": 2.63, "Pt–Pt": 2.66}, "neighbours": {"V": "5 Rh at 2.60 to 2.77 Å and 7 Pt at 2.69 to 2.73 Å [cuboctahedron]", "Rh1": "8 Pt (4 at 2.70 and 4 at 2.73 Å), 2 V at 2.75 Å and 2 Rh at 2.84 Å [cuboctahedron]", "Rh2": "2 V at 2.66 and 2.77 Å, 5 Rh (2 at 2.69, 2 at 2.73 and 1 at 2.77 Å) and 5 Pt (2 at 2.69, 2 at 2.72 and 1 at 2.78 Å) [cuboctahedron]", "Rh3": "2 V at 2.60 Å, 6 Pt at 2.63 to 2.82 Å and 4 Rh (2 at 2.69, 1 at 2.77 and 1 at 2.84 Å) [cuboctahedron]", "Pt1": "6 Rh (2 at 2.63 and 4 at 2.69 Å), 2 Pt at 2.66 Å and 4 V at 2.73 Å [cuboctahedron]", "Pt2": "5 Rh (1 at 2.69, 2 at 2.70 and 2 at 2.75 Å), 3 V (1 at 2.69 and 2 at 2.72 Å) and 4 Pt (3 at 2.71 and 1 at 2.75 Å) [cuboctahedron]", "Pt3": "3 Pt (1 at 2.66, 1 at 2.71 and 1 at 2.75 Å), 2 V at 2.70 Å and 7 Rh at 2.72 to 2.82 Å [cuboctahedron]"}, "shortest_distances_of_other_pairs_Å": {"V–V": 3.82}, "lowest_mixture_of_other_formulas": [{"formula": "VRh4Pt4", "space_group": "I4/mmm", "share_of_atoms": 0.6, "formation_energy_eV_per_atom": -0.308, "structure_is_from": "our own calculations"}, {"formula": "V2Rh5Pt", "space_group": "Amm2", "share_of_atoms": 0.24, "formation_energy_eV_per_atom": -0.453, "structure_is_from": "OQMD"}, {"formula": "VPt3", "space_group": "Pm-3m", "share_of_atoms": 0.16, "formation_energy_eV_per_atom": -0.524, "structure_is_from": "the Materials Project"}], "energy_above_that_mixture_meV_per_atom": 10}, "structure": {"cell": {"a": 11.484, "b": 3.818, "c": 8.62, "beta": 115.89}, "sites": [["V", "4i", 0.0885, 0, 0.7508], ["Rh", "2a", 0, 0, 0], ["Rh", "4i", 0.1653, 0, 0.501], ["Rh", "4i", 0.2606, 0, 0.2555], ["Pt", "2d", 0, 0.5, 0.5], ["Pt", "4i", 0.3334, 0, 0.9986], ["Pt", "4i", 0.4211, 0, 0.7483]], "relaxed_in": "r²SCAN", "before_relaxation": {"source": "a calculated one from the Alexandria database", "space_group": "C2/m", "cell": {"a": 11.589, "b": 3.854, "c": 8.693, "beta": 115.96}, "sites": [["V", "4i", 0.0878, 0, 0.7512], ["Rh", "2a", 0, 0, 0], ["Rh", "4i", 0.1652, 0, 0.5009], ["Rh", "4i", 0.26, 0, 0.2549], ["Pt", "2d", 0, 0.5, 0.5], ["Pt", "4i", 0.3335, 0, 0.9992], ["Pt", "4i", 0.4211, 0, 0.7484]]}}, "notes_on_the_results": {"notes": ["The relaxed crystal is itself among the listed phases, one from Alexandria.", "No lower state came from starting with parallel or opposed spins. The first, coarse run had moments, which died in the relaxation."]}, "run_times": {"relaxation_and_ground_state": ["The learned potential PET-OMat, first guess at the structure, which DFT may not use (12 atoms): 7 s on 4 vCPUs (AMD EPYC).", "r²SCAN single point, 4 runs (12 atoms): from 21 s (216 k-points, light settings) to 29 s (60 k-points, spin-polarised) on 4 vCPUs (AMD EPYC), summing to 94 s.", "r²SCAN single point, 18 runs: from 13 s (12 atoms, 216 k-points, spin-polarised, light settings) to 36 s (24 atoms, 120 k-points, spin-polarised, light settings) on 16 vCPUs (AMD EPYC), summing to 5.7 min.", "r²SCAN relaxation, 2 runs (12 atoms, 240 k-points, spin-polarised, 5 steps): 28 to 35 s each on 16 vCPUs (AMD EPYC).", "r²SCAN single point with band energies (12 atoms, 288 k-points, bands at 314 k-points): 23 s on 16 vCPUs (AMD EPYC).", "r²SCAN single point with density of states (12 atoms, 108 k-points, 864-point k-mesh for the density of states): 15 s on 16 vCPUs (AMD EPYC).", "r²SCAN+SOC single point with density of states (12 atoms, 108 k-points, 864-point k-mesh for the density of states): 54 s on 16 vCPUs (AMD EPYC).", "Together these used 2.3 vCPU-hours."]}}